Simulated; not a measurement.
{"formula": "La3Pd4Ag2", "space_group": "C2/m", "property": "orbital make-up of the electronic states", "method": {"name": "r²SCAN, with Löwdin's projections of the states", "program": "our DFT code", "known_error": "In our tests on 61 crystals, our DFT code and VASP agreed within 0.05 eV on a centre and 1 point on a share nine times in ten, but another choice of orbitals often changes a share by 10 to 60% of itself, and typically moves a centre by 0.1 eV, or by 0.3 for an early metal's d and 0.7 for a metal's p."}, "notes": ["Our DFT code projects the states on free atoms' orbitals, made orthogonal by Löwdin's method, and our own script averages over energy, so counts and shares are approximate.", "A shell's centre is the mean energy of the middle 80% of its filled states, over all its element's atoms, and its marks are the means around their 10% and 90% points. Its count includes its share of the bonds, so a formally empty shell has one too.", "Energies are from the Fermi level, and states are counted down to −12 eV, or −17 for La 5d. A shell may have gaps between its marks, so its centre is a mean and needn't be a level. Weight in a distant band can pull a mark far out, and the centre too.", "Densities of states are of both spins, and are converged to about 5%, except beside narrow peaks and in dips. Those at the Fermi level are averaged over about 0.1 eV, so beside a steep edge they take in its tail.", "The rest of the states lies in shells that aren't named, such as most elements' outer s, or in no orbital, as between the atoms. Most metals' empty p shells aren't projected on, so their neighbours' counts and shares take in part of that weight.", "The d shell of La is wide enough to take in part of the neighbours' states, so its weight in the filled states and at the Fermi level can be too high.", "The f shell of La is empty in the free atom, so its count is mixed in from other states, and its weight in the filled states and at the Fermi level depends much on the projection."], "structure": {"cell": {"a": 11.788, "b": 4.344, "c": 8.97, "beta": 115.9}, "sites": [["La", "2a", 0, 0, 0], ["La", "4i", 0.3627, 0, 0.3037], ["Pd", "4i", 0.0653, 0, 0.4065], ["Pd", "4i", 0.2926, 0, 0.9422], ["Ag", "4i", 0.3278, 0, 0.6591]], "relaxed_in": "r²SCAN", "starting_structure": "a calculated one from the Alexandria database"}, "values": {"filled_shells": {"La 5d": {"electrons_per_atom": 2.0, "centre_eV": -2.38, "lower_mark_eV": -4.7, "upper_mark_eV": -0.3}, "La 4f": {"electrons_per_atom": 0.2, "centre_eV": -2.27, "lower_mark_eV": -4.3, "upper_mark_eV": -0.3}, "Pd 4d": {"electrons_per_atom": 9.3, "centre_eV": -2.98, "lower_mark_eV": -4.3, "upper_mark_eV": -1.9}, "Ag 4d": {"electrons_per_atom": 9.8, "centre_eV": -4.94, "lower_mark_eV": -5.4, "upper_mark_eV": -3.2}}, "states_at_the_fermi_level_per_eV_per_atom": 0.43, "mean_states_per_eV_per_atom_in_ranges_from_the_fermi_level": {"−1.5 to 0 eV": 0.42, "−0.3 to 0 eV": 0.43, "0 to 0.3 eV": 0.5, "0 to 1.5 eV": 0.79}, "shares_at_the_fermi_level_percent": {"La 5d": 51, "Pd 4d": 12, "La 4f": 5, "Ag 4d": 2, "the rest": 30}, "states_at_the_fermi_level_per_eV_per_atom_of_its_element": {"La 5d": 0.65, "La 4f": 0.063, "Pd 4d": 0.12, "Ag 4d": 0.034}}, "ground_state": {"method": "r²SCAN", "program": "our DFT code", "energy_above_hull_meV_per_atom": 53, "magnetic_order": "none"}, "notes_on_the_results": {"notes": ["Within 1.5 eV of the Fermi level the density of states, per eV and atom and averaged over about 0.1 eV, is highest (1.13) at +1.20 eV. Within 1.5 eV of the Fermi level it is lowest (0.36) at −1.00 eV."]}, "run_times": {"this_property": ["Our DFT code, r²SCAN single point with density of states (9 atoms, 9×9×9 k-mesh, 17×17×17 k-mesh for the density of states): 1.8 min on 16 vCPUs (AMD EPYC)."]}}